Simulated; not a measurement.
{"formula": "BaHfSe3", "space_group": "C2/c", "property": "orbital make-up of the electronic states", "method": {"name": "r²SCAN+rVV10, with Löwdin's projections of the states", "program": "our DFT code", "known_error": "In our tests on 61 crystals, our DFT code and VASP agreed within 0.05 eV on a centre and 1 point on a share nine times in ten, but another choice of orbitals often changes a share by 10 to 60% of itself, and typically moves a centre by 0.1 eV, or by 0.3 for an early metal's d and 0.7 for a metal's p."}, "notes": ["Our DFT code projects the states on free atoms' orbitals, made orthogonal by Löwdin's method, and our own script averages over energy, so counts and shares are approximate.", "A shell's centre is the mean energy of the middle 80% of its filled states, over all its element's atoms, and its marks are the means around their 10% and 90% points. Its count includes its share of the bonds, so a formally empty shell has one too.", "Energies are from the valence-band top, and states are counted down to −17 eV. A shell may have gaps between its marks, so its centre is a mean and needn't be a level. Weight in a distant band can pull a mark far out, and the centre too.", "The shares of the highest filled and the lowest empty state are means over any states that are degenerate with them. Those within 0.3 eV can differ, since a flatter band nearby can outweigh that state.", "The rest of the states lies in shells that aren't named, such as most elements' outer s, or in no orbital, as between the atoms. Most metals' empty p shells aren't projected on, so their neighbours' counts and shares take in part of that weight.", "The empty d shell of Ba is projected on for the shares, and not for the counts.", "The d shell of Ba is wide enough to take in part of the neighbours' states, so its weight in the filled states can be too high.", "These states are calculated without spin–orbit coupling, which would split Ba 5p, Hf 5d and Se 4p, and could mix or swap the make-up of the band edges.", "The remaining notes are on the crystal's structure and ground state.", "The ground state's two gaps alone don't show whether spin–orbit coupling has inverted the bands.", "With spin–orbit coupling a gap in r²SCAN+rVV10 is usually too narrow, unless the bands are inverted, so it needn't be nearer the real one than the gap without."], "caution": "The crystal's structure or ground state is in some doubt; see the notes after the results.", "values": {"filled_shells": {"Ba 5p": {"electrons_per_atom": 6.0, "centre_eV": -13.25, "lower_mark_eV": -13.7, "upper_mark_eV": -12.4}, "Hf 5d": {"electrons_per_atom": 2.7, "centre_eV": null, "lower_mark_eV": null, "upper_mark_eV": -1.6}, "Se 4p": {"electrons_per_atom": 4.8, "centre_eV": -2.37, "lower_mark_eV": -4.1, "upper_mark_eV": -0.7}}, "shares_within_0.3_eV_of_the_valence_band_top_percent": {"Se 4p": 93, "Hf 5d": 2, "Ba 5d": 2, "the rest": 2}, "shares_within_0.3_eV_of_the_conduction_band_bottom_percent": {"Hf 5d": 66, "Se 4p": 24, "Ba 5d": 5, "the rest": 5}, "shares_of_the_highest_filled_state_percent": {"Se 4p": 98, "the rest": 2}, "shares_of_the_lowest_empty_state_percent": {"Hf 5d": 79, "Se 4p": 12, "Ba 5d": 6, "the rest": 4}}, "structure": {"cell": {"a": 7.156, "b": 12.408, "c": 6.467, "beta": 100.46}, "sites": [["Ba", "4e", 0, 0.3238, 0.25], ["Hf", "4a", 0, 0, 0], ["Se", "4e", 0, 0.8285, 0.25], ["Se", "8f", 0.2388, 0.4167, 0.6973]], "relaxed_in": "r²SCAN+rVV10", "starting_structure": "a calculated one from the Alexandria database"}, "ground_state": {"method": "r²SCAN+rVV10", "program": "our DFT code", "energy_above_hull_meV_per_atom": 44, "magnetic_order": "none"}, "notes_on_the_results": {"notes": ["Part of Hf 5d lies far down, among the s bands, which pull its lower mark down to −11.0 eV, and can pull its centre too, which comes out at −3.63 eV, so neither is given as a value.", "The highest energy at which Ba 5p holds most of the states is −12.98 eV, with no empty range between that and the next filled states.", "The remaining notes are on the crystal's structure and ground state.", "The crystal lies 44 meV per atom above another structure of this formula, one from our own calculations in space group Pnma.", "In r²SCAN+rVV10, a gap as narrow as this crystal's is often half the real one, or less."]}, "run_times": {"this_property": ["Our DFT code, r²SCAN+rVV10 single point with density of states, 2 runs (10 atoms, 5×5×5 k-mesh, 9×9×9 k-mesh for the density of states): 36 to 37 s each on 16 vCPUs (AMD EPYC).", "Of these, the runs added for the analysis of the shells (methods run: r²SCAN+rVV10) used 9.6 vCPU-minutes.", "Of these, the runs added for the analysis of the band edges (methods run: r²SCAN+rVV10) used 9.9 vCPU-minutes.", "A calculation may also rest on runs that weren't added for it."]}}